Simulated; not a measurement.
{"formula": "SrTeSe2", "space_group": "Pm", "property": "point defect", "of": {"defect": "Te vacancy", "site": ["Te", "1b", 0.3258, 0.5, 0.8731]}, "method": {"name": "r²SCAN+rVV10 supercell at one k-point, searched from several starting structures in PBEsol, corrected for its size, and set against HSE06's band edges", "program": "VASP 6.6.1, with our DFT code for the band edges and the permittivity, and pydefect 0.10.1 for the correction", "known_error": "Seven anion vacancies' levels were 0.6 eV from measured ones on average; formation energies were 0.5 eV off for Schottky and Frenkel pairs, nearly all in halides, and a like calculation of neutral oxygen vacancies was 0.8 eV off."}, "notes": ["The remaining notes are on the crystal's structure and ground state.", "Without spin–orbit coupling, a narrow gap in r²SCAN+rVV10 of a compound of Sb, Te, Hg or Tl can be too wide as well as too narrow.", "With spin–orbit coupling a gap in r²SCAN+rVV10 is usually too narrow, so it needn't be nearer the real one than the gap without."], "caution": "Some of these results are doubtful; see the notes after them.", "values": {"host_band_gap_eV": 0.94, "stable_charges": [-1, -2], "further_charges_may_be_stable": true, "transition_levels": [{"charges": "-1/-2", "above_valence_band_eV": null, "below_conduction_band_eV": null}], "formation_energy_with_fermi_level_at_valence_band_top_eV": {"-1": null, "-2": 1.84}, "formation_energy_with_fermi_level_in_mid_gap_eV": 0.9, "growth_for_these_energies": {"favours_the_defect": "most", "chemical_potentials_from_elements_at_0_K_eV": {"Te": 0.0}, "in_equilibrium_with": ["the phases into which the crystal would decompose, in its place", "elemental Te"]}}, "structure": {"cell": {"a": 4.434, "b": 7.746, "c": 7.077, "beta": 92.34}, "sites": [["Sr", "1a", 0, 0, 0], ["Sr", "1b", 0.0126, 0.5, 0.3013], ["Te", "1a", 0.2559, 0, 0.4734], ["Te", "1b", 0.3258, 0.5, 0.8731], ["Se", "2c", -0.0094, 0.25, 0.6492], ["Se", "2c", 0.5133, 0.2546, 0.1405]], "relaxed_in": "r²SCAN+rVV10", "starting_structure": "a calculated one from the Alexandria database"}, "ground_state": {"method": "r²SCAN+rVV10", "program": "our DFT code", "energy_above_hull_meV_per_atom": 56, "magnetic_order": "none"}, "notes_on_the_results": {"notes": ["Charges from +2 to −2 were calculated, in a supercell of 48 atoms whose images lie 11.5 Å apart. There, at one mean-value k-point, away from Γ, VASP relaxed nine defect structures with PBEsol, and then, with r²SCAN+rVV10, the best at each charge that the defect held. A relaxation stops, often at its first step in the second functional, once it is predicted to gain under 4 meV more in the first or 8 meV in the second, and that gain is counted. One that runs out of steps may have up to 50 meV left. The size correction (after Kumagai and Oba) uses a static permittivity of 9 to 41 by axis. Of two sites it is on the one that is lowest at a charge of 0, by 0.03 eV in PBEsol. Its other charges were started only there, and on another site its levels may differ.", "Aligned by the mean electrostatic potential, HSE06's valence-band top lies 0.21 eV below r²SCAN+rVV10's, and its conduction-band bottom 0.14 eV above r²SCAN+rVV10's, whose gap is 0.59 eV with the supercell's settings. These values leave out spin–orbit coupling, which narrows the ground state's gap by 0.12 eV. Unless it is said below, a deep level stays put while those edges move, so its depth changes by that edge's shift.", "The level (−1/−2) isn't settled: at a charge of −1, its hole might trap itself in so polar a crystal, and no distortion that would trap it was calculated. It isn't known whether the defect can turn positive.", "At a charge of −2, its 4 nearest Se (at first 2.79 to 2.88 Å away) move by up to 0.2 Å outwards and 0.1 Å inwards, and its nearest Sr (at first 3.38 Å away) moves about 0.1 Å inwards.", "These energies put the crystal 56 meV per atom above its competing phases of other formulas, so it is taken as level with them, which narrows the chemical potentials' range or fixes them.", "These further numbers aren't settled. With a calculated band mass of 0.51 free-electron masses, a hydrogen-like model would bind the hole at a charge of −1 by roughly 0.049 eV.", "Whether a charge more positive than −1 is stable isn't known, since that turns on an energy that this method can't give.", "These numbers aren't settled, and are only for information. With the Fermi level at the valence-band top, the formation energy came out at 1.78 eV or less at a charge of 0 and 1.79 eV or less at −1. A bound isn't a run's energy, but that of the next charge with a weakly bound carrier added.", "With the Fermi level less than 0.02 eV below the conduction-band bottom its energy is below zero, so it would form until it had pushed the Fermi level back. No growth is in equilibrium with so unstable a crystal. Its own atoms' chemical potentials are on average 0.06 eV higher than those that are used, and one element's may be many times that, which would shift the formation energies, but not the levels."]}, "run_times": {"this_property": ["Our DFT code, r²SCAN single point, 2 runs (8 atoms): 14 s (45 k-points) and 21 s (168 k-points) on 4 vCPUs (AMD EPYC).", "Our DFT code, r²SCAN single point with band energies (8 atoms, 90 k-points, bands at 176 k-points): 17 s on 16 vCPUs (AMD EPYC).", "Our DFT code, r²SCAN single point with band energies, 2 runs (8 atoms, 90 k-points): 19 s (bands at 20 k-points) and 25 s (bands at 30 k-points) on 4 vCPUs (AMD EPYC).", "Our DFT code, HSE06 single point with band energies (8 atoms, 72 k-points, bands at 4 k-points): 2.3 min on 16 vCPUs (AMD EPYC).", "Our DFT code, r²SCAN single point with band energies (8 atoms, 84 k-points, bands at 4 k-points): 17 s on 4 vCPUs (Intel Xeon).", "Our DFT code, r²SCAN DFPT Γ-point phonons, permittivity and Born charges with their ground state (8 atoms, 90 k-points, 420-point k-mesh for the density and further k-points of its own for the field's response): 90 s on 16 vCPUs (AMD EPYC).", "pydefect, finite-size charge corrections, 7 runs: 2 to 3 s each on 4 vCPUs (AMD EPYC), summing to 15 s.", "Its runs, timed or not, include those on the perfect crystal, and any on an element, but not those behind its hull of competing phases."]}}